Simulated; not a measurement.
{"formula": "Sc3Ag2In", "space_group": "P4/mmm", "property": "relaxed structure and formation energy", "method": {"name": "r²SCAN", "program": "dft", "known_error": "On alloys and other crystals with few anions or none in our tests, it missed measured formation enthalpies by 0.05 eV per atom and volumes by 1.5% on average. Its competing phases and elements may have used any of our builds. Put on one zero, their energies agreed within 0.13 meV per atom in nine of ten, but about one magnetic run in fifty ended in another state."}, "notes": ["A learned potential took the relaxation's first steps, and DFT finished it. No distortion of lower symmetry was looked for, except any that an order of spins or orbitals brings, so the crystal may be unstable against one.", "The hull is built from a list of measured and predicted phases of these elements, in the same method. Most of those were relaxed by a learned potential and then loosely by DFT, which in a few left the potential's cell as it was.", "In our tests the cohesive energies of 22 transition metals missed by 0.4 eV per atom on average, and a compound carries its elements' errors in proportion.", "The states at the Fermi level are averaged over about 0.1 eV.", "A label such as Sc1 counts that element's sites, in the structure's order.", "The formation energy is relative to hcp Sc (ferromagnetic in r²SCAN, unlike the real metal; the moments lower that metal by about 40 meV per Sc atom), fcc Ag and tetragonal In.", "Our list of phases has no other structure of this formula, so none was compared."], "values": {"formation_energy_eV_per_atom": -0.365, "energy_above_hull_meV_per_atom": 19, "cohesive_energy_eV_per_atom": 3.74, "band_gap_eV": 0.0, "states_at_fermi_level_per_eV_per_atom": 0.71, "unenhanced_sommerfeld_coefficient_mJ_per_K2_per_mol_of_atoms": 1.67, "density_g_per_cm3": 6.2, "volume_Å3_per_atom": 20.76, "magnetic_order": "none", "dimensions_of_bonding": 3, "is_polar": false, "nearest_neighbours_Å": {"Sc–Ag": 2.94, "Sc–In": 3.08}, "neighbours": {"Sc1": "8 Ag at 2.98 Å and 6 Sc (2 at 3.37 and 4 at 3.44 Å)", "Sc2": "4 Ag at 2.94 Å, 4 In at 3.08 Å and 5 Sc (1 at 3.37 and 4 at 3.44 Å)", "Ag": "8 Sc (4 at 2.94 and 4 at 2.98 Å), 5 Ag (1 at 3.43 and 4 at 3.44 Å) and 1 In at 3.54 Å", "In": "8 Sc at 3.08 Å, 4 In at 3.44 Å and 2 Ag at 3.54 Å"}, "lowest_mixture_of_other_formulas": [{"formula": "ScAg2", "space_group": "I4/mmm", "share_of_atoms": 0.5, "formation_energy_eV_per_atom": -0.292, "structure_is_from": "the Materials Project"}, {"formula": "Sc2In", "space_group": "P6_3/mmc", "share_of_atoms": 0.5, "formation_energy_eV_per_atom": -0.477, "structure_is_from": "the Materials Project"}], "energy_above_that_mixture_meV_per_atom": 19}, "structure": {"cell": {"a": 3.442, "c": 10.514}, "sites": [["Sc", "1a", 0, 0, 0], ["Sc", "2g", 0, 0, 0.3203], ["Ag", "2h", 0.5, 0.5, 0.1633], ["In", "1d", 0.5, 0.5, 0.5]], "relaxed_in": "r²SCAN", "before_relaxation": {"source": "a calculated one from the Alexandria database", "space_group": "P4/mmm", "cell": {"a": 3.44, "c": 10.668}, "sites": [["Sc", "1a", 0, 0, 0], ["Sc", "2g", 0, 0, 0.3208], ["Ag", "2h", 0.5, 0.5, 0.1631], ["In", "1d", 0.5, 0.5, 0.5]]}}, "notes_on_the_results": {"notes": ["The relaxed crystal is itself among the listed phases, one from Alexandria.", "No lower state came from starting with parallel or opposed spins."]}, "run_times": {"relaxation_and_ground_state": ["The learned potential PET-MAD, first guess at the structure, which DFT may not use (6 atoms): 15 s on 4 vCPUs (AMD EPYC).", "r²SCAN single point, 12 runs: from 9 s (6 atoms, 256 k-points, light settings) to 28 s (12 atoms, 128 k-points, spin-polarised, light settings) on 4 vCPUs (AMD EPYC), summing to 3.5 min.", "r²SCAN relaxation (6 atoms, 288 k-points, 4 steps): 13 s on 4 vCPUs (AMD EPYC).", "r²SCAN relaxation (6 atoms, 726 k-points, 5 steps): 10 s on 16 vCPUs (AMD EPYC).", "r²SCAN single point with band energies (6 atoms, 384 k-points, bands at 168 k-points): 16 s on 4 vCPUs (AMD EPYC).", "Together these used 20 vCPU-minutes."]}}